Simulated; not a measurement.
{"formula": "TlCuF5", "space_group": "C2/c", "property": "Bader charges", "method": {"name": "r²SCAN+U (U = 3 eV on Cu), with Bader's analysis of the density", "program": "our DFT code", "known_error": "In our tests on over 100 crystals, our DFT code's and VASP's mean charges of an element differed by 0.01 e in the median, and by about 0.3 e at most, in perchlorates, where our DFT code's match a calculation with all the electrons."}, "notes": ["Sites are numbered by element in the order of the structure's list, and are given only where an element's atoms differ by 0.05 e or more.", "A Bader charge is not an oxidation state: in a salt it's usually smaller, and in an alloy it also counts how the atoms share the space.", "Our own script averages the atoms' charges, and gives any maximum of the density on a bond between two like atoms of a non-metal or metalloid to those atoms.", "The values leave out spin–orbit coupling.", "The remaining notes are on the crystal's structure and ground state.", "In our tests on five chlorides and bromides, the gap in r²SCAN with a U was up to 1.5 eV too narrow. We have tested no fluoride, whose gap may be several eV too narrow.", "r²SCAN+U can choose the wrong magnetic order, or give one to a crystal that really has none.", "Where Cu is beyond divalent, the gap and the moments can be false: r²SCAN with a U gave both to LaCuO₃, whose films are paramagnetic metals (Wang et al., arXiv:2504.07369, 2025)."], "structure": {"cell": {"a": 9.139, "b": 6.409, "c": 7.563, "beta": 114.07}, "sites": [["Tl", "4e", 0, 0.4461, 0.25], ["Cu", "4a", 0, 0, 0], ["F", "4e", 0, 0.0746, 0.25], ["F", "8f", 0.0156, 0.2941, 0.9705], ["F", "8f", 0.2575, 0.0458, 0.6342]], "relaxed_in": "r²SCAN+U (U = 3 eV on Cu)", "starting_structure": "a calculated one from the Alexandria database"}, "values": {"mean_charges_e": {"Tl": 1.96, "Cu": 1.5, "F": -0.69}, "charges_of_unlike_sites_e": {"F1": -0.71, "F2": -0.71, "F3": -0.66}, "mean_basin_volumes_Å3": {"Tl": 14.9, "Cu": 8.8, "F": 15.2}}, "ground_state": {"method": "r²SCAN+U", "program": "our DFT code", "energy_above_hull_meV_per_atom": 37, "magnetic_order": "antiferromagnetic"}, "run_times": {"this_property": ["Our DFT code, r²SCAN+U single point with Bader charges (28 atoms, 120 k-points, spin-polarised): 3.0 min on 16 vCPUs (Intel Xeon)."]}}